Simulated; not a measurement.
{"title": "A matched pair for the selective deposition of Ru: Ru(tmm)(CO)₃, with no inhibitor, on WC(0001) and on SiO₂", "precursor": "Ru(tmm)(CO)₃ [tricarbonyl(trimethylenemethane)ruthenium]", "co-reactant": "H₂ [hydrogen]", "series": ["Selective deposition: Ru(tmm)(CO)₃ [tricarbonyl(trimethylenemethane)ruthenium], with no inhibitor, on two surfaces. The first is each member in turn, and the second is amorphous SiO₂ with 4.1 OH per nm²", "Selective deposition: each precursor, with no inhibitor, on two surfaces. The first is bare WC(0001), ending in W, and the second is amorphous SiO₂ with 4.1 OH per nm²"], "method": "Plane-wave PAW DFT, on periodic slabs. Learned potentials quenched any glass and proposed the poses and paths, and r²SCAN+rVV10 refined the lowest, so it gives the structures, bond lengths and charges. The other functionals' energies are single points on those structures, with hybrids only where the slab has a gap. A lower pose or path may exist, and only a few sorts of first reaction were searched.", "known_errors": "Such calculations failed our test of whether they predict a measured selectivity. A kinetic rule, which we fixed beforehand, turned their energies into a call of growth on one surface, on the other, or with no selectivity. It was right for 22 of 50 published cases (44%), where always saying “no selectivity” is right for 25. Of the 25 selective cases it got 6 and had 3 backwards, and it called 9 of the other 25 selective. Where all the functionals agreed it was right for 19 of 38. On 24 further cases it got 11, as does that same guess. This tests the slabs, the energies and that rule together, and says nothing of any one energy's accuracy. The simpler comparisons of rates that are given here weren't tested themselves, and neither they nor the methods' agreement should be read as a forecast of whether or where a film grows. Each surface is one small, ideal patch, which is taken to stay as it is. A rate is that of the most reactive site that was found, however scarce, so a face with few such sites can seem as reactive as one with many. Steps, grain boundaries, dirt, later reactions, the precursor's decomposition in the gas and the growth of nuclei are left out, so a ratio of first steps' rates isn't a film's selectivity. This method's transition states missed our check against measurements: r²SCAN+rVV10 put 18 of 19, mostly of small molecules on silicon and metals, lower against the gas than experiments do, and was off by 0.38 eV on average (76% of their mean size, or 3.7 decades in a rate at 250 °C), and rev-vdW-DF2 by 0.30 eV (59%). A second check judged r²SCAN+rVV10's mean errors by pass marks that we fixed beforehand. Its measurements are mostly of small molecules, and its desorptions mostly of weakly bound ones, near 200 K. The 55 free-energy barriers to desorption from metals were 22% off, mostly too high, which passes, but is no better than guessing one value for all (rev-vdW-DF2 was 30% off, mostly too low, and misses). Without Au and Ag r²SCAN+rVV10's error is 32%, which would miss. The 31 on bare oxides and graphite were 18% off, which passes (rev-vdW-DF2 was 29% off, and misses). The 20 prefactors of desorption were 1.5 decades off, mostly too high, which only just passes, but is no better than guessing one value for all. The 16 free-energy barriers to a first reaction on metals were 26% off, mostly too low, which misses (rev-vdW-DF2 was 26% off, mostly too low, and misses). The 14 free-energy barriers to a layer's decomposition on metals were 51% off, mostly too high, which misses, and is no better than guessing one value for all (rev-vdW-DF2 was 50% off, and misses). The worst was four times too high, in a perfect layer that left its fragments no free site, and 3 more layers gave no value. The 10 chances that a precursor reacts at a collision were 4.2 decades off, too high in 8, which misses, and is no better than guessing one value for all (rev-vdW-DF2 was 4.0 decades off, too high in 8, and misses). About half of those references are our estimates from the dose that saturates a face, whereas the calculation is for its best site. The 12 chances that H₂ or CH₄ reacts at a collision with a metal were 1.6 decades off, too high in 12, which passes (rev-vdW-DF2 was 1.0 decades off, too high in 10, and passes). The 43 full layers' densities were 27% off, which misses. On metals the outcome was right for 42 of 43 molecules that react on heating, and 18 of 27 that leave whole, which misses. Another 5 of its slowest cases hadn't ended. No rate was checked for a precursor of Mo, Ru or Hf, on a native oxide, or for any precursor on a layer. The SiO₂ slab isn't in its lowest form. The values here count from the slab as it was prepared, unless they say otherwise.", "definitions": "Energies are electronic ones, in eV, with no zero-point term. A binding energy, a top and a reaction energy count from the surface and the molecule apart, and are negative where they lie lower. A reaction's top is its highest saddle, or what stands in for one, and its products may lie higher still. Its barrier is that top above the whole molecule's bound state, as it's given. No barrier was searched between that state and the gas or a path's start, so the desorption barrier is taken as the binding's size. A reaction's values are those of the site where its path was followed, and its product may lie lower at another. A table of the fastest reaction's rates takes each method's own fastest at each temperature. A star marks what is bound to the surface, and ·H a molecule or ligand that has taken up a hydrogen.", "rates": {"about": "Rates are by transition-state theory, from each named method's energies on r²SCAN+rVV10's structures, with a value for each temperature. The spread is the range of the methods' logarithms. rev-vdW-DF2 and optB88-vdW are close kin, so their agreement shows little. Gases are ideal, with their translation, rigid rotation, symmetry number and spin. Calculated vibrations are r²SCAN+rVV10's harmonic ones, of the whole molecule and of the surface's light atoms that it engages. A small imaginary one counts as real, and any under 50 cm⁻¹ is raised to that. Estimated vibrations come from a rule of ours, which turns a gas's rigid motions into soft vibrations and is fitted to calculated ones, so their prefactors are only typical ones. On 919 calculated states, most of them outside that fit, it misses the free energy's thermal part by 12% on average (about 13-fold in a rate at 280 °C), and by far more with bulky ligands, so it's shifted to match a like calculated state where there is one. Where H₂ meets a precursor's fragment, the estimate for a top or an added product is instead the median of the like calculated ones, which misses those by 7% on average. Every site is taken to cover 0.2 nm², to match the calculated one, to ignore its neighbours and to trap each molecule that strikes it while it's empty. Desorption follows from that by detailed balance. “At once” marks a constant over kT/h, about 10¹³ s⁻¹, where this theory fails and no spread is given. A reaction's rate is how fast an unreacted site is converted for good, if that were its only reaction. A product can fall back until its by-product leaves, or until a further step uses it up, which is assumed to take a second. Only the time that a site spends unreacted is counted, so a rate can exceed that step's. An H atom that splits off an arriving molecule on a metal is assumed not to return. The rate includes the wait for a molecule, so it can't exceed the collisions, and methods that all reach that limit may still differ on the barrier. Tunnelling, other conformers and a weakly bound molecule's free gliding are left out, so the spread isn't the whole error. These are single steps on an ideal face, and not rates of growth.", "celsius": [150, 250, 350], "pressures_Pa": {"precursor": 10, "co-reactant": 100}}, "surfaces": {"WC(0001)": {"is": "bare WC(0001), ending in W", "work_function_eV": {"r²SCAN+rVV10": 5.17}}, "SiO₂": {"is": "amorphous SiO₂ with 4.1 OH per nm²", "note": "This is one patch of 1.5 nm² of one glass, whose sites differ from each other and from other patches'. It has strained small rings, and hollows about 5 Å deep.", "its_form_here": "These are the values of another form of the surface, 0.02 eV below the prepared one in r²SCAN+rVV10, to which it relaxed once a molecule was taken off.", "slab's_band_edges_from_the_vacuum_eV": {"r²SCAN+rVV10": {"highest_filled": -7.92, "lowest_empty": -1.73}, "HSE06-D3(BJ)": {"highest_filled": -8.86, "lowest_empty": -1.55}}}}, "precursor_on_the_clean_surfaces": {"WC(0001)": {"cell": "0.88 nm², 84 atoms before the gas, 3×3 k-points and 540 eV", "doubts": ["Some of these results are doubtful; see the notes after them."], "whole_molecule": {"held_by": "13 bonds between its C and the face's W and 2 bonds between its O and the face's W", "shortest_distances_Å": {"its C to the face's W": 2.1, "its O to the face's W": 2.22}, "its_most_stretched_bond": "Ru–C, by 69%", "bader_charge_of_the_bound_molecule_e": -3.02, "binding_energy_eV": {"r²SCAN+rVV10": -6.31, "rev-vdW-DF2": -5.86, "optB88-vdW": -5.58, "spread": "0.73 eV (12%)"}, "vibrations": "calculated", "desorption": {"log10_prefactor_per_second_at_250_C": 20.4, "log10_rate_constant_per_second": {"r²SCAN+rVV10": [-56.4, -41.7, -31.8], "rev-vdW-DF2": [-51.1, -37.4, -28.1], "optB88-vdW": [-47.7, -34.7, -25.9], "spread": [8.7, 7.0, 5.9]}}}, "fastest_reaction_by_r²SCAN+rVV10_at_250_C": {"equation": "Ru(tmm)(CO)₃ → C₇H₅O₃Ru* + H*, by C–H scission", "sort": "scission of one of its C–H bonds", "lengths_at_its_top_Å": {"C–H, parting": 1.64}, "bader_charge_of_the_gas's_atoms_at_its_end_e": -3.75, "barrier_eV": {"r²SCAN+rVV10": 0.64, "rev-vdW-DF2": 0.58, "optB88-vdW": 0.61, "spread": "0.06 eV (9%)"}, "top_eV": {"r²SCAN+rVV10": -5.68, "rev-vdW-DF2": -5.29, "optB88-vdW": -4.97, "spread": "0.71 eV (12%)"}, "reaction_energy_eV": {"r²SCAN+rVV10": -6.81, "rev-vdW-DF2": -6.31, "optB88-vdW": -6.01, "spread": "0.80 eV (12%)"}, "vibrations": "calculated and estimated", "log10_prefactor_per_second_at_250_C": 13.7}, "log10_rate_of_the_fastest_reaction_per_site_per_second": {"r²SCAN+rVV10": [4.2, 4.2, 4.1], "rev-vdW-DF2": [4.2, 4.2, 4.1], "optB88-vdW": [4.2, 4.2, 4.1], "spread": [0.0, 0.0, 0.0]}, "other_reactions": [{"equation": "Ru(tmm)(CO)₃ → Ru(tmm)(CO)₂* + CO*", "doubts": ["Some of these results are doubtful; see the notes after them."], "r²SCAN+rVV10": {"top_eV": -5.92, "reaction_energy_eV": -6.0}, "notes_on_the_results": {"doubts": ["At 250 °C its product mostly falls back.", "Another proposed path, which might be lower, came to nothing in DFT."]}}], "notes_on_the_results": {"doubts": ["The bound molecule has a bond far longer than in the gas (Ru–C, by 69%), so it's only loosely called whole. Its binding, and the barriers that count from it, are those of a molecule that has already opened or partly come apart."]}}, "SiO₂": {"cell": "1.45 nm², 101 atoms before the gas, 1×1 k-points and 540 eV", "whole_molecule": {"held_by": "1 hydrogen bond between its O and the face's H", "shortest_distances_Å": {"its O to the face's H": 2.04}, "bader_charge_of_the_bound_molecule_e": 0.04, "binding_energy_eV": {"rev-vdW-DF2": -0.73, "optB88-vdW": -1.06, "HSE06-D3(BJ)": -0.93, "ωB97M-V": -0.89}, "vibrations": "calculated", "desorption": {"log10_prefactor_per_second_at_250_C": 17.6, "log10_rate_constant_per_second": {"r²SCAN+rVV10": [8.8, 10.5, 11.6], "rev-vdW-DF2": [10.3, 11.7, 12.7], "optB88-vdW": [6.3, 8.5, 9.9], "HSE06-D3(BJ)": [7.9, 9.8, 11.0], "ωB97M-V": [8.4, 10.2, 11.4], "spread": [4.0, 3.2, 2.8]}}}, "fastest_reaction_by_r²SCAN+rVV10_at_250_C": {"equation": "O–H* + Ru(tmm)(CO)₃ → O–Ru(CO)₃(tmm·H)*", "doubts": ["Some of these results are doubtful; see the notes after them."], "sort": "addition of the face's O–H to its tmm ligand and its Ru", "lengths_at_its_top_Å": {"O–H, parting": 1.51, "H–C, forming": 1.3, "Ru–O, forming": 3.41}, "bader_charge_of_the_gas's_atoms_at_its_end_e": 0.73, "barrier_eV": {"r²SCAN+rVV10": 1.03, "rev-vdW-DF2": 0.96, "optB88-vdW": 0.96, "HSE06-D3(BJ)": 1.05, "ωB97M-V": 1.02, "spread": "0.09 eV (9%)"}, "top_eV": {"r²SCAN+rVV10": 0.17, "rev-vdW-DF2": 0.24, "optB88-vdW": -0.1, "HSE06-D3(BJ)": 0.12, "ωB97M-V": 0.13, "spread": "0.34 eV (200%)"}, "reaction_energy_eV": {"r²SCAN+rVV10": -1.23, "rev-vdW-DF2": -1.05, "optB88-vdW": -1.39, "HSE06-D3(BJ)": -1.19, "ωB97M-V": -1.33, "spread": "0.34 eV (28%)"}, "vibrations": "calculated", "log10_prefactor_per_second_at_250_C": 12.0, "notes_on_the_results": {"doubts": ["By r²SCAN+rVV10 at 250 °C its product mostly falls back, so its rate rests on the assumed further step, and would be higher if that is quicker.", "Its reaction energy is that of a lower form of the product, to which no way was calculated."]}}, "log10_rate_of_the_fastest_reaction_per_site_per_second": {"r²SCAN+rVV10": [-3.4, -3.8, -5.5], "rev-vdW-DF2": [-4.3, -5.5, -6.9], "optB88-vdW": [-0.3, -2.2, -4.2], "HSE06-D3(BJ)": [-2.8, -4.1, -5.8], "ωB97M-V": [-3.0, -3.0]}, "other_reactions": [{"equation": "Ru(tmm)(CO)₃ → Ru(tmm)(CO)₂* + CO", "doubts": ["Some of these results are doubtful; see the notes after them."], "r²SCAN+rVV10": {"top_eV": 1.03, "reaction_energy_with_the_by_product_in_the_gas_eV": 0.93}, "notes_on_the_results": {"doubts": ["Its saddle is very loose, or another motion's."]}}]}}, "co_reactant_on_the_clean_surface": {"WC(0001)": {"cell": "0.88 nm², 84 atoms before the gas, 3×3 k-points and 510 eV", "whole_molecule": {"held_by": "2 bonds between its H and the face's W", "shortest_distances_Å": {"its H to the face's W": 1.9}, "its_most_stretched_bond": "H–H, by 14%", "bader_charge_of_the_bound_molecule_e": -0.13, "binding_energy_eV": {"r²SCAN+rVV10": -0.54, "rev-vdW-DF2": -0.45, "optB88-vdW": -0.41, "spread": "0.13 eV (24%)"}, "vibrations": "calculated", "desorption": {"log10_prefactor_per_second_at_250_C": 14.5, "log10_rate_constant_per_second": {"r²SCAN+rVV10": [9.1, 10.2, 10.9], "rev-vdW-DF2": [10.1, 11.0, 11.5], "optB88-vdW": [10.7, 11.4, 11.9], "spread": [1.6, 1.2, 1.0]}}}, "fastest_reaction_by_r²SCAN+rVV10_at_250_C": {"equation": "H₂ → H* + H*", "doubts": ["Some of these results are doubtful; see the notes after them."], "sort": "scission of its H–H bond", "lengths_at_its_top_Å": {"H–H, parting": 1.17}, "bader_charge_of_the_gas's_atoms_at_its_end_e": -1.15, "barrier_eV": {"r²SCAN+rVV10": 0.18, "rev-vdW-DF2": 0.19, "optB88-vdW": 0.21, "spread": "0.03 eV (17%)"}, "top_eV": {"r²SCAN+rVV10": -0.35, "rev-vdW-DF2": -0.26, "optB88-vdW": -0.2, "spread": "0.15 eV (43%)"}, "reaction_energy_eV": {"r²SCAN+rVV10": -2.3, "rev-vdW-DF2": -2.0, "optB88-vdW": -1.91, "spread": "0.39 eV (17%)"}, "vibrations": "calculated", "log10_prefactor_per_second_at_250_C": 12.6, "notes_on_the_results": {"doubts": ["Its reaction energy is that of a lower form of the product, to which no way was calculated."]}}, "log10_rate_of_the_fastest_reaction_per_site_per_second": {"r²SCAN+rVV10": [6.3, 6.2, 6.1], "rev-vdW-DF2": [6.2, 6.1, 5.9], "optB88-vdW": [6.1, 5.9, 5.6], "spread": [0.2, 0.3, 0.5]}}}, "comparison": {"about": "These are calculated steps on ideal slabs, and no forecast of whether or where a film grows, even where the methods agree. A rule that we built on such steps called 22 of 50 published cases of selective deposition rightly (44%), where always saying “no selectivity” gets 25. What follows comes from the same states as the rates above. The precursor's uptake is how often an empty site gains it for at least a second. Where the bound molecule stays that long, every collision is assumed to count, less any that a calculated saddle before that state turns back. Otherwise it's the collisions times the chance of its likeliest reaction that leaves its central atom there. It has a range where a product can fall back or carry that atom off, or where the whole molecule, if it ignored its neighbours, would fill most sites but leaves within a second, as the further step that uses that state up takes a second or no time. Where r²SCAN+rVV10 has a by-product leave within that second, its calculated exit is the further step, and gives no range.", "log10_of_the_precursor's_uptake_on_WC(0001)_over_that_on_SiO₂": {"r²SCAN+rVV10": [7.6, 8.0, "7.0 to 9.6"], "rev-vdW-DF2": [8.5, "7.9 to 9.6", "7.5 to 11.0"], "optB88-vdW": [4.5, "4.7 to 6.4", "4.8 to 8.3"], "spread": [4.0, 3.3, 2.7]}, "at_250_C": "By r²SCAN+rVV10, on WC(0001) the precursor binds by 6.3 eV and stays, and is assumed to be taken up at every collision, which is an upper limit, as any barrier on its way in is left out. On WC(0001) its bound state already has a bond far longer than in the gas, and so is partly reacted. On SiO₂ the precursor is taken up by reacting (O–H* + Ru(tmm)(CO)₃ → O–Ru(CO)₃(tmm·H)*), at about 10^-4 s⁻¹. Its calculated uptake is at least tenfold faster on WC(0001) by all 3 methods."}, "run_times": {"about": "Measured hours of all the calculations that this pair draws on, most of which other records share. A card is a GPU.", "programs": ["dft", "dft", "PET-MAD-S 1.6.0", "dft-python", "simple-dftd3 1.7"], "r²SCAN+rVV10": {"core_hours": 608.87, "card_hours": 0.11}, "rev-vdW-DF2": {"core_hours": 41.24}, "optB88-vdW": {"core_hours": 33.53}, "HSE06-D3(BJ)": {"core_hours": 5.19, "card_hours": 0.09}, "ωB97M-V": {"core_hours": 29.33, "card_hours": 0.23}, "searches, and other runs": {"core_hours": 247.51, "card_hours": 0.19}}}